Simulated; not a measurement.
{"property": "adsorption energy", "adsorbate": "XeF2", "adsorbate_name": "xenon difluoride", "adsorbate_formula": "F2Xe", "surface": "bare Cu(111)", "series": ["Adsorption of fluorinating gases on bare Cu(111), changing the gas", "Adsorption of XeF2 on the close-packed faces of bare metals, changing the metal", "Adsorption of XeF2 on the metals, nitrides and oxides that meet in selective deposition, changing the surface"], "definition": "The energy of the slab with one adsorbate, less those of the relaxed clean slab and the free adsorbate, so that a negative one means binding. It has no zero-point, thermal or spin–orbit term.", "method": "Plane-wave PAW DFT, with a dipole correction and Gaussian smearing of 0.2 eV, extrapolated to none. r²SCAN+rVV10 relaxed the slabs at a cutoff of 570 eV with a shifted 2×2 mesh, and their energies are single points with a shifted 4×4 mesh. rev-vdW-DF2 and vdW-DF2 each relaxed the lowest structure and its references again, with no search of its own (so a looser form may be lower in it) and with the slab scaled to its own lattice, at 510 eV (570 for vdW-DF2). The free adsorbate is in a box, at Γ with 0.01 eV of smearing. The DFT code's cutoffs are the middle of a smooth edge, and its single points have its search for lower electronic states. The slab's runs have no spin.", "slab": "The slab was cut from the bulk crystal, with 4 atomic layers. The lowest 2 are held at the bulk's places. Its cell has 64 Cu, and one adsorbate on one side, which is 1.14 per nm².", "search": "The learned potential PET-MAD with D3 and another learned potential proposed poses from 208 starts and 24 further moves. DFT took a few steps in 9 trials, and went on to relax 4. The search was for the whole molecule, and didn't look for its reactions, whose products may lie much lower. Starts were put in contact, so a barrier may lie between the gas and a structure here.", "known_errors": "Against 21 measured energies of atoms, CH₃, CO and NO on late transition metals, most at a higher coverage than ours, r²SCAN+rVV10 failed our check. It missed them by 0.55 eV on average (23% of their mean), always binding too strongly, and changes between like cases by 0.14 eV (38%). The other methods' errors in the energies were 20% in rev-vdW-DF2, 8% in vdW-DF2 and 8% in RPBE. For CO and NO alone r²SCAN+rVV10's error was 51%, and it put CO on another site on 4 of 5 metals where it is measured on top. None of those adsorbates had F or Xe. Against the RPA on its own structures, on Cu, Ru, Mo and TiN, r²SCAN+rVV10 bound molecules more strongly by 0.42 eV on average (44%, in 38 cases), and atoms and radicals by 0.45 eV (12%, in 17). rev-vdW-DF2 did so by 21% and 13%. In 70 random cases, two searches that were at least as thorough as this one differed by over 0.05 eV in five (by up to 1.2 eV, or about 50%), and in a sixth only one of them found a minimum with the molecule whole. So a lower structure is missed in a few per cent or more. In 25 cases, 1.3 to 2 times the area moved the energy by 0.02 eV on average (1%), and 0.19 at most. On ten metallic faces two more held layers moved CO's and O's energies by 0.06 eV on average (2%), and by 0.13 at most.", "outcome": "No start stayed whole when DFT relaxed it, even one that began with no bond to the surface, so there is no value for the whole adsorbate. The rest is for the lowest product of those starts or of the same at other sites, which needn't be the lowest that there is.", "energy_of_that_product_eV": {"r²SCAN+rVV10": -5.19, "rev-vdW-DF2": -4.4, "vdW-DF2": -4.64}, "agreement": "The 3 functionals agree on the sign. They span 0.79 eV, or 15% of r²SCAN+rVV10's value.", "in_r²SCAN+rVV10": {"geometry": {"about": "A bond here is a distance within 0.4 Å of the sum of two covalent radii, or 0.3 Å with H.", "binding": "It is split into Xe (with no bond to the surface) and 2 × F (bonded to the surface's Cu). Within the adsorbate 2 Xe–F bonds opened.", "bonds_to_the_surface": {"adsorbate F (which had bonds to 1 Xe) to surface Cu": {"ang": [2.04, 2.05, 2.07, 2.07, 2.08, 2.08], "bond_index_ICOBI": [0.12, 0.12, 0.11, 0.11, 0.11, 0.11]}}, "height_of_its_lowest_F_over_the_outermost_Cu_ang": 1.43, "largest_move_in_the_slab_but_for_H_ang": {"Cu": 0.08}, "shortest_distance_to_its_periodic_images_ang": 6.67}, "rVV10's_term_within_the_whole_eV": -0.3, "bader_charges_e": {"net_on_the_adsorbate's_atoms": -1.4, "at_its_closest_bonds_before_and_after": {"adsorbate F (which had bonds to 1 Xe)": [-0.6, -0.72], "surface Cu": [-0.03, 0.2]}}, "dipole_of_the_free_adsorbate_debye": 0.0, "work_function_clean_and_covered_eV": [4.93, 4.88], "d_band_centre_of_the_clean_site_from_the_fermi_level_eV": {"Cu": -2.6}, "structure": {"about": "In Å, from the slab's nearest atom, with z along the outward normal.", "cell_ang": [[10.07, 0.0, 0.0], [-5.035, 8.721, 0.0], [0.0, 0.0, 27.0]], "adsorbate": ["Xe 2.44 -0.35 3.15", "F 0.01 1.45 1.44", "F 0.04 -2.86 1.43"], "nearest_atoms_of_the_slab": ["Cu 0.00 0.00 0.00", "Cu 1.33 -2.13 0.02", "Cu 0.01 -4.39 0.04", "Cu 1.31 2.24 0.04", "Cu -1.30 2.24 0.04", "Cu -1.32 -2.14 0.04", "Cu 2.57 0.03 -0.01", "Cu 2.55 -4.33 -0.03", "Cu -2.55 0.03 -0.03", "Cu -2.53 -4.33 -0.03", "Cu 0.01 4.42 -0.03", "Cu 0.01 -1.42 -1.99", "Cu 1.28 0.75 -2.01", "Cu 1.27 -3.61 -2.03", "Cu -1.24 0.75 -2.02", "Cu 0.02 2.92 -2.01", "Cu -1.23 -3.61 -2.02", "Cu 3.81 -2.16 -0.02"]}}, "as_the_other_functionals_relaxed_it": {"rev-vdW-DF2": {"lattice_longer_by_percent": 1.3, "bond_from_its_F_to_Cu_ang": 2.08}, "vdW-DF2": {"lattice_longer_by_percent": 5.4, "bond_from_its_F_to_Cu_ang": 2.12}}, "orbital_levels_from_the_vacuum_eV": {"about": "An empty level within 1.2 eV of the vacuum is left out.", "r²SCAN+rVV10": {"free_adsorbate": {"highest_filled": -8.55, "lowest_empty": -3.85}}}, "runs_below": "They are those on the slab with its adsorbate, and any that ran out of memory. The references' had like inputs, and are left out with their warnings. The first steps were stopped after six on purpose, which the DFT code can call a failure.", "run_times": ["relaxations with a learned potential, and not DFT (67 atoms): 6 s on one shared H100.", "search for poses with the learned potential PET-MAD-S 1.6.0 and D3 (67 atoms): 874 s on 16 vCPUs (AMD EPYC).", "r²SCAN+rVV10 first steps from several poses in the DFT code, 3 runs (67 atoms): 178 to 837 s each on 8 vCPUs (AMD EPYC).", "r²SCAN+rVV10 relaxation, 3 runs (67 atoms): 92 to 809 s each on 8 vCPUs (AMD EPYC, Intel Xeon).", "r²SCAN+rVV10 single point, 3 runs (67 atoms): 433 to 1,010 s each on 16 vCPUs (AMD EPYC, Intel Xeon).", "rev-vdW-DF2 relaxation (67 atoms): 86 s on 8 vCPUs (AMD EPYC).", "rev-vdW-DF2 single point (67 atoms): 57 s on 16 vCPUs (AMD EPYC).", "vdW-DF2 relaxation (67 atoms): 443 s on 8 vCPUs (Intel Xeon).", "vdW-DF2 single point (67 atoms): 91 s on 16 vCPUs (Intel Xeon)."]}